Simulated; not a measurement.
{"formula": "C4H8Cl4N3O2P3", "space_group": "Cc", "property": "Bader charges", "method": {"name": "r²SCAN+rVV10, with Bader's analysis of the density", "program": "our DFT code", "known_error": "In our tests on over 100 crystals, our DFT code's and VASP's mean charges of an element differed by 0.01 e in the median, and by about 0.3 e at most, in perchlorates, where our DFT code's match a calculation with all the electrons."}, "notes": ["Sites are numbered by element in the order of the structure's list, and are given only where an element's atoms differ by 0.05 e or more.", "A Bader charge is not an oxidation state: in a salt it's usually smaller, and in an alloy it also counts how the atoms share the space.", "Our own script averages the atoms' charges, and gives any maximum of the density on a bond between two like atoms of a non-metal or metalloid to those atoms.", "The remaining notes are on the crystal's structure and ground state.", "In a crystal of molecules, the gap in r²SCAN+rVV10 was typically 35 to 45% narrower than by G₀W₀ in our tests."], "values": {"mean_charges_e": {"C": 0.21, "H": 0.04, "P": 3.48, "O": -1.37, "N": -2.14, "Cl": -0.62}, "charges_of_unlike_sites_e": {"C1": 0.4, "C2": 0.06, "C3": -0.03, "C4": 0.4, "H1": 0.03, "H2": 0.02, "H3": 0.08, "H4": 0.02, "H5": 0.04, "H6": 0.05, "H7": 0.08, "H8": 0.04, "P1": 3.34, "P2": 3.34, "P3": 3.76}, "mean_basin_volumes_Å3": {"C": 8.1, "H": 6.6, "P": 4.2, "O": 15.1, "N": 19.4, "Cl": 31.5}}, "structure": {"cell": {"a": 14.617, "b": 5.993, "c": 15.366, "beta": 109.48}, "sites": [["C", "4a", 0, 0.0745, 0], ["C", "4a", 0.0163, 0.1756, 0.5015], ["C", "4a", 0.0461, 0.2637, 0.6001], ["C", "4a", 0.4249, 0.2069, 0.942], ["H", "4a", -0.006, 0.2151, 0.6337], ["H", "4a", 0.0506, 0.4455, 0.601], ["H", "4a", 0.0661, 0.1643, 0.037], ["H", "4a", 0.074, 0.2083, 0.4725], ["H", "4a", 0.1169, 0.1983, 0.6415], ["H", "4a", 0.3659, 0.227, 0.9703], ["H", "4a", 0.4375, 0.0299, 0.935], ["H", "4a", 0.4439, 0.3826, 0.53], ["P", "4a", 0.1918, 0.2616, 0.2995], ["P", "4a", 0.2783, 0.2622, 0.1659], ["P", "4a", 0.3752, 0.4479, 0.3359], ["O", "4a", 0.3919, 0.2932, 0.8477], ["O", "4a", 0.47, 0.3406, 0.4055], ["N", "4a", 0.1855, 0.2226, 0.1952], ["N", "4a", 0.2846, 0.3778, 0.3666], ["N", "4a", 0.3702, 0.3807, 0.2344], ["Cl", "4a", 0.0722, 0.4281, 0.2983], ["Cl", "4a", 0.171, 0.0339, 0.8528], ["Cl", "4a", 0.2356, 0.4295, 0.0451], ["Cl", "4a", 0.3175, 0.0326, 0.6254]], "relaxed_in": "r²SCAN+rVV10", "starting_structure": "a measured one from the Crystallography Open Database"}, "ground_state": {"method": "r²SCAN+rVV10", "program": "our DFT code", "energy_above_hull_meV_per_atom": 176, "magnetic_order": "none"}, "run_times": {"this_property": ["Our DFT code, r²SCAN+rVV10 single point with Bader charges (48 atoms, 100 k-points): 83 s on 16 vCPUs (Intel Xeon)."]}}